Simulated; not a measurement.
{"title": "Selective deposition: binding and first reactions of Ru(dmbd)(CO)₃ [tricarbonyl(2,3-dimethylbutadiene)ruthenium] on bare NiAl(110)", "notation": "A star marks what is bound to the surface. dmbd is 2,3-dimethylbutadiene and CO is carbonyl.", "series": [{"series": "Selective deposition: Ru(dmbd)(CO)₃ [tricarbonyl(2,3-dimethylbutadiene)ruthenium] on each surface", "what_changes": "the surface"}, {"series": "Selective deposition: each precursor on bare NiAl(110)", "what_changes": "the precursor"}], "method": {"slab": "The slab was cut from the bulk crystal, with 4 atomic layers. The lowest 2 are held at the bulk's places. For this record DFT relaxed all but the 32 held atoms of the slab's 64 (Al₃₂Ni₃₂), in a periodic cell of 11.43 by 9.90 Å at 125° (0.92 nm²) that is 27.5 Å high.", "dft": "Plane-wave PAW DFT, with a cutoff of 540 eV (around which the plane waves fade out), a 3×3 mesh of k-points centred on Γ, Gaussian smearing of 0.2 eV and a dipole correction. Each gas is one molecule in a box, at the same cutoff. Structures were converged on r²SCAN+rVV10's own forces, to 0.03 eV/Å unless a doubt says otherwise, by our optimiser, in which a learned potential only chooses the next point. Each energy is then a single point with a search for lower electronic states, magnetic ones included. The values in optB88-vdW, rev-vdW-DF2 and RPBE are such single points on r²SCAN+rVV10's structures, and not those methods' own minima or saddles. RPBE has no dispersion term, so can put a state that dispersion binds, as it does a large adsorbed molecule, far too high.", "search_for_poses": "Poses of the whole molecule were proposed by the learned potential PET-MAD-S 1.6.0 and another learned potential, from 240 starts and by brief heating. DFT relaxed 6 of the lowest. The bound state is the lowest that stayed whole, of those and of the reactions' own starts, and a lower one may exist.", "search_for_reactions": "The sorts of reaction were chosen by rule, from the molecule's groups and the face's sites. Each was searched with the potential PET-MAD (PET-MAD-S 1.6, learned from r²SCAN without spin), with D3(BJ) added, from many docked starts at a few sites of each kind and from the lowest poses, by climbing from half-made bonds and by driving them. DFT followed the likeliest paths of the likeliest sorts, going by their tops and by how firmly their products are held. A product is its own path's, and a lower one may lie at another site. A saddle has a negative curvature in DFT, and was followed down on both sides. No barrier was searched for between the gas, the bound state and a path's own start. A lower path, or another reaction altogether, may exist.", "warnings": "The optimiser's points go through the program's interface for dynamics, which can warn of a trajectory's energy whenever the search jumps to an unrelated structure. A real change of electronic state at a given structure shows against its single point, and is then listed as a doubt.", "states": "All of these are r²SCAN+rVV10's, unless a key names another method. An atom's number is its place in the cell, and a bonded neighbour is any atom within about 1.3 times the sum of the covalent radii, which at a saddle can be a mere contact. Energies count from the surface before the step, with any arriving gas far away. An imaginary wavenumber is from DFT's curvature along a direction that the optimiser's model gave, so its size is a lower limit. Where a molecule has no bound empty level, its LUMO is a state of its box. A d band's centre is taken from 10 eV below the Fermi level to 5 eV above. The dipole is the whole cell's, and is positive where its positive end is on top. Lists of vibrations hold the other atoms still, and so can give a smaller imaginary one. Positions are those of the molecule and the atoms that hold it, with the vacuum along +z."}, "known_errors": ["This method's transition states missed our check against measurements: r²SCAN+rVV10 put 18 of 19, mostly of small molecules on silicon and metals, lower against the gas than experiments do, and was off by 0.38 eV on average (76% of their mean size, or 3.7 decades in a rate at 250 °C), and rev-vdW-DF2 by 0.30 eV (59%). A second check judged r²SCAN+rVV10's mean errors by pass marks that we fixed beforehand. Its measurements are mostly of small molecules, and its desorptions mostly of weakly bound ones, near 200 K. The 55 free-energy barriers to desorption from metals were 22% off, mostly too high, which passes, but is no better than guessing one value for all (rev-vdW-DF2 was 30% off, mostly too low, and misses). Without Au and Ag r²SCAN+rVV10's error is 32%, which would miss. The 31 on bare oxides and graphite were 18% off, which passes (rev-vdW-DF2 was 29% off, and misses). The 20 prefactors of desorption were 1.5 decades off, mostly too high, which only just passes, but is no better than guessing one value for all. The 16 free-energy barriers to a first reaction on metals were 26% off, mostly too low, which misses (rev-vdW-DF2 was 26% off, mostly too low, and misses). The 14 free-energy barriers to a layer's decomposition on metals were 51% off, mostly too high, which misses, and is no better than guessing one value for all (rev-vdW-DF2 was 50% off, and misses). The worst was four times too high, in a perfect layer that left its fragments no free site, and 3 more layers gave no value. The 10 chances that a precursor reacts at a collision were 4.2 decades off, too high in 8, which misses, and is no better than guessing one value for all (rev-vdW-DF2 was 4.0 decades off, too high in 8, and misses). About half of those references are our estimates from the dose that saturates a face, whereas the calculation is for its best site. The 12 chances that H₂ or CH₄ reacts at a collision with a metal were 1.6 decades off, too high in 12, which passes (rev-vdW-DF2 was 1.0 decades off, too high in 10, and passes). The 43 full layers' densities were 27% off, which misses. On metals the outcome was right for 42 of 43 molecules that react on heating, and 18 of 27 that leave whole, which misses. Another 5 of its slowest cases hadn't ended. No rate was checked for a precursor of Mo, Ru or Hf, on a native oxide, or for any precursor on a layer.", "In r²SCAN+rVV10, 39 bound states moved by 0.02 eV on average (1% of the binding), and by 0.2 eV at most. The tops of 34 fastest reactions moved by 0.11 eV (11% of the barrier): four were lower by 0.1 to 0.5 eV, and three were higher, the worst by 0.8 and 1.2 eV. Once a slower reaction's top fell by 0.5 eV, which made it the fastest. Both searches share their potentials and their rules for sites, so they can miss the same path.", "Outside the rates, energies are electronic ones, extrapolated to no smearing, with no zero-point, thermal or entropy terms and no spin–orbit coupling. They hold for this slab and coverage, and the slab's size wasn't varied for this case.", "The face is one ideal slab, without steps, defects or impurities other than any that its description names, and it carries one such molecule in each cell.", "These are calculated steps on ideal slabs, and no forecast of whether or where a film grows, even where the methods agree. A rule that we built on such steps called 22 of 50 published cases of selective deposition rightly (44%), where always saying “no selectivity” gets 25."], "doubts": ["Some of these results are doubtful; see the notes after them."], "binding": {"value": {"quantity": "adsorption energy, which is negative where it binds. With its sign turned it's the barrier to desorption, if none lies in the way of adsorption", "eV": {"r²SCAN+rVV10": -1.68, "optB88-vdW": -1.17, "rev-vdW-DF2": -1.22, "RPBE": 0.85}, "agreement": "The slab's 3 methods with dispersion agree on the sign, and span 0.51 eV, or 30% of r²SCAN+rVV10's value. RPBE, without dispersion, has the opposite sign to r²SCAN+rVV10."}, "relaxed_poses_above_the_lowest_in_r²SCAN+rVV10_eV": "0.00, 0.00, 0.02, 0.02, 0.07, 1.01. These are the relaxations' own energies, before any search for a lower magnetic state.", "held_by": "2 bonds between its C and the face's Ni, 1 bond between its O and the face's Al, 1 bond between its C and the face's Al, 2 bonds between its Ru and the face's Ni and 2 bonds between its Ru and the face's Al", "shortest_distances_Å": {"its C to the face's Ni": 1.78, "its O to the face's Al": 2.02, "its C to the face's Al": 2.31}, "its_most_stretched_bond": "Ru–C, by 23%", "states": {"the surface alone": {"bonded_neighbours_Å": {"Ni52": "Al42 2.38, Al44 2.38, Al63 2.48, Al58 2.48, Al57 2.48, Al60 2.48", "Ni54": "Al44 2.38, Al46 2.38, Al57 2.48, Al60 2.48, Al62 2.48, Al59 2.48"}, "bader_charges_e": {"Ni52": -1.81, "Ni54": -1.81}, "work_function_eV": 4.87, "d_band_centres_from_the_fermi_level_eV": {"Ni52": -1.76, "Ni54": -1.75}, "dipole_e_Å": 0.08}, "the free molecule": {"bonded_neighbours_Å": {"Ru65": "C84 1.91, C82 1.91, C86 1.91, C71 2.20, C66 2.20, C69 2.21, C67 2.21", "C84": "O85 1.15, Ru65 1.91", "C86": "O87 1.14, Ru65 1.91"}, "bader_charges_e": {"Ru65": 0.87, "C84": 0.99, "C86": 1.01}, "homo_lumo_gap_eV": {"r²SCAN+rVV10": 4.22}}, "the bound molecule": {"bonded_neighbours_Å": {"Ni52": "C86 1.80, Al42 2.40, Al58 2.45, Al63 2.54, Al60 2.54, Al44 2.56, Al57 2.60, Ru65 2.74, Ni50 2.76", "Ni54": "C84 1.78, Al62 2.43, Al59 2.46, Al46 2.47, Al60 2.59, Al57 2.63, Al44 2.72, Ni56 2.67, Ru65 2.77", "Ru65": "C82 1.87, C86 2.03, C66 2.17, C67 2.21, C69 2.31, C71 2.33, C84 2.36, Ni52 2.74, Ni54 2.77, Al57 2.95, Al60 3.00", "C84": "O85 1.17, Ni54 1.78, Ru65 2.36", "C86": "O87 1.24, Ni52 1.80, Ru65 2.03, Al63 2.31"}, "bader_charges_e": {"Ni52": -1.3, "Ni54": -1.2, "Ru65": 0.53, "C84": 0.75, "C86": 0.5, "sum over the atoms from the gas": -1.21}, "work_function_eV": 3.54, "dipole_e_Å": 0.76}}, "vibrations": {"method": "r²SCAN+rVV10, harmonic, with imaginary wavenumbers written as negative", "moving_atoms": "C9H10O3Ru", "zero_point_energy_less_the_reactants_eV": -0.01, "wavenumbers_per_cm": [3191, 3152, 3148, 3131, 3106, 3097, 3062, 3032, 3023, 3008, 2009, 1845, 1512, 1508, 1503, 1497, 1477, 1471, 1455, 1436, 1401, 1396, 1350, 1277, 1212, 1050, 1040, 1026, 1016, 1005, 991, 932, 921, 845, 752, 722, 635, 594, 554, 523, 511, 496, 471, 461, 448, 442, 435, 413, 408, 398, 327, 322, 302, 278, 215, 210, 193, 176, 157, 150, 141, 133, 104, 98, 88, 66, 58, 43, 42]}, "positions_Å": "Ni52 2.67 8.09 12.08; Ni54 5.99 8.10 12.23; Al63 1.31 5.94 12.20; Ru65 4.20 7.98 14.35; C66 3.01 8.15 16.15; C67 4.34 8.59 16.47; C68 5.18 7.91 17.51; C69 4.80 9.72 15.74; C70 6.13 10.36 15.99; C71 3.94 10.26 14.74; H72 2.68 7.21 16.59; H73 2.21 8.86 15.99; H74 4.77 6.93 17.75; H75 6.21 7.79 17.19; H76 5.17 8.51 18.43; H77 6.87 9.69 16.41; H78 5.97 11.18 16.70; H79 6.53 10.81 15.08; H80 4.34 11.15 14.25; H81 2.87 10.33 14.89; C82 4.62 6.23 14.88; O83 4.86 5.26 15.44; C84 6.52 7.97 13.92; O85 7.27 7.85 14.82; C86 2.40 7.33 13.69; O87 1.62 6.48 14.12"}, "reactions": [{"sort": "scission of its Ru–CO bond", "equation": "Ru(dmbd)(CO)₃ → Ru(dmbd)(CO)₂* + CO*", "reacting_bonds": {"where_the_path's_search_began": "with the molecule's Ru brought to a Ni atom bonded to six Al and four Ni, and its C to a Ni atom bonded to six Al and four Ni", "bonds_to_break": ["Ru65–C84"], "pairs_that_the_search_drew_together": ["Ru65–Ni52", "C84–Ni54"]}, "outcome": "One saddle was found on the path. The product has a lower form, which a learned potential found and DFT relaxed, and the way to it wasn't calculated. The reaction energy is that form's.", "doubts": ["Some of these results are doubtful; see the notes after them."], "values": [{"quantity": "barrier, from the bound molecule to the highest saddle", "eV": {"r²SCAN+rVV10": 0.0, "optB88-vdW": 0.01, "rev-vdW-DF2": 0.01, "RPBE": 0.01}, "agreement": "The slab's 3 methods with dispersion span 0.01 eV."}, {"quantity": "energy of the highest saddle, from the reactants apart", "eV": {"r²SCAN+rVV10": -1.67, "optB88-vdW": -1.16, "rev-vdW-DF2": -1.21, "RPBE": 0.86}, "agreement": "The slab's 3 methods with dispersion agree on the sign, and span 0.51 eV, or 31% of r²SCAN+rVV10's value. RPBE, without dispersion, has the opposite sign to r²SCAN+rVV10."}, {"quantity": "reaction energy with all the products on the surface, from the reactants apart", "eV": {"r²SCAN+rVV10": -2.61, "optB88-vdW": -1.97, "rev-vdW-DF2": -2.04, "RPBE": 0.2}, "agreement": "The slab's 3 methods with dispersion agree on the sign, and span 0.64 eV, or 25% of r²SCAN+rVV10's value. RPBE, without dispersion, has the opposite sign to r²SCAN+rVV10."}], "notes": ["In the potential, 1 of the 32 paths that were found reached the product with no saddle."], "states": [{"state": "the path's start", "is": "a minimum", "energy_eV": -1.68, "lengths_Å": {"Ru65–C84": 2.35, "Ru65–Ni52": 2.74, "C84–Ni54": 1.78}, "bonded_neighbours_Å": {"Ni52": "C86 1.80, Al42 2.40, Al58 2.45, Al63 2.54, Al60 2.54, Al44 2.56, Al57 2.61, Ru65 2.74, Ni50 2.75", "Ni54": "C84 1.78, Al62 2.44, Al59 2.46, Al46 2.47, Al60 2.59, Al57 2.62, Al44 2.72, Ni56 2.67, Ru65 2.77", "Ru65": "C82 1.87, C86 2.03, C66 2.17, C67 2.21, C69 2.31, C71 2.33, C84 2.35, Ni52 2.74, Ni54 2.77, Al57 2.95, Al60 2.99", "C84": "O85 1.17, Ni54 1.78, Ru65 2.35"}, "bader_charges_e": {"Ni52": -1.3, "Ni54": -1.2, "Ru65": 0.54, "C84": 0.75, "sum over the atoms from the gas": -1.22}, "work_function_eV": 3.54, "dipole_e_Å": 0.76, "other_bonds_since_the_reactants": "Ni52–C86, Ni54–Ru65, Al57–Ru65, Al60–Ru65, Al63–C86 and Al63–O87 formed"}, {"state": "the saddle", "is": "a saddle", "energy_eV": -1.67, "lengths_Å": {"Ru65–C84": 2.52, "Ru65–Ni52": 2.72, "C84–Ni54": 1.76}, "imaginary_wavenumber_per_cm": 44, "bonded_neighbours_Å": {"Ni52": "C86 1.81, Al42 2.40, Al58 2.45, Al63 2.53, Al60 2.55, Al44 2.57, Al57 2.60, Ru65 2.72, Ni50 2.75", "Ni54": "C84 1.76, Al62 2.43, Al59 2.47, Al46 2.47, Al60 2.59, Al57 2.63, Al44 2.73, Ni56 2.66, Ru65 2.78", "Ru65": "C82 1.87, C86 2.00, C66 2.17, C67 2.22, C69 2.32, C71 2.33, C84 2.52, Ni52 2.72, Ni54 2.78, Al57 2.93, Al60 2.95", "C84": "O85 1.17, Ni54 1.76, Ru65 2.52"}, "bader_charges_e": {"Ni52": -1.31, "Ni54": -1.19, "Ru65": 0.5, "C84": 0.75, "sum over the atoms from the gas": -1.27}, "work_function_eV": 3.56, "dipole_e_Å": 0.75, "other_bonds_since_the_reactants": "Ni52–C86, Al57–Ru65, Al60–Ru65, Al63–C86 and Al63–O87 formed"}, {"state": "the path's end", "is": "a minimum", "energy_eV": -1.92, "lengths_Å": {"Ru65–C84": 3.42, "Ru65–Ni52": 2.65, "C84–Ni54": 1.89}, "bonded_neighbours_Å": {"Ni52": "C86 1.84, Al42 2.37, Al58 2.43, Al63 2.51, Al60 2.56, Al44 2.57, Al57 2.60, Ru65 2.65, Ni50 2.72, Ni36 2.78", "Ni54": "C84 1.89, Al62 2.43, Al46 2.46, Al59 2.47, Al60 2.58, Al57 2.62, Al44 2.79, Ni56 2.50, Ru65 2.78", "Ru65": "C82 1.88, C86 1.94, C66 2.20, C67 2.24, C71 2.29, C69 2.30, Ni52 2.65, Ni54 2.78, Al60 2.74, Al57 2.89", "C84": "O85 1.18, Ni56 1.88, Ni54 1.89"}, "bader_charges_e": {"Ni52": -1.34, "Ni54": -1.11, "Ru65": 0.31, "C84": 0.58, "sum over the atoms from the gas": -1.68}, "work_function_eV": 3.8, "dipole_e_Å": 0.63, "other_bonds_since_the_reactants": "Ni52–C86, Ni54–Ru65, Ni56–C84, Al57–Ru65, Al60–Ru65, Al63–C86 and Al63–O87 formed"}, {"state": "the settled product", "bonded_neighbours_Å": {"Ni52": "C86 1.86, Al42 2.36, Al58 2.42, Al63 2.53, Al44 2.54, Al60 2.55, Al57 2.60, Ru65 2.61, Ni50 2.69", "Ni54": "C82 1.90, Al46 2.37, Al62 2.43, Al44 2.51, Al60 2.53, Al59 2.54, Al57 2.60, Ru65 2.64", "Ru65": "C82 1.92, C86 1.93, C66 2.22, C67 2.22, C69 2.27, C71 2.31, Ni52 2.61, Ni54 2.64, Al60 2.65, Al57 2.88", "C84": "O85 1.15, Ni56 1.74"}, "bader_charges_e": {"Ni52": -1.31, "Ni54": -1.34, "Ru65": 0.2, "C84": 0.88}, "work_function_eV": 3.93, "dipole_e_Å": 0.56}], "vibrations_at_its_top": {"method": "r²SCAN+rVV10, harmonic, with imaginary wavenumbers written as negative", "moving_atoms": "C9H10O3Ru", "zero_point_energy_less_the_reactants_eV": -0.02, "wavenumbers_per_cm": [3191, 3149, 3146, 3133, 3107, 3098, 3057, 3029, 3023, 3004, 2001, 1873, 1518, 1509, 1504, 1497, 1477, 1471, 1455, 1436, 1402, 1395, 1349, 1276, 1212, 1050, 1038, 1025, 1016, 1005, 988, 937, 921, 843, 750, 721, 638, 594, 548, 522, 508, 492, 470, 457, 446, 441, 431, 418, 409, 398, 326, 317, 298, 280, 214, 206, 190, 174, 155, 145, 137, 114, 103, 100, 70, 61, 49, 44, -43]}, "positions_Å": {"the saddle": "Ni52 8.37 0.00 12.08; Ni54 11.72 0.02 12.24; Al63 7.02 -2.14 12.20; Ru65 9.89 -0.09 14.33; C66 8.75 0.05 16.16; C67 10.08 0.52 16.45; C68 10.95 -0.14 17.47; C69 10.50 1.66 15.72; C70 11.82 2.33 15.93; C71 9.61 2.19 14.73; H72 8.45 -0.89 16.61; H73 7.94 0.75 16.02; H74 10.57 -1.13 17.72; H75 11.98 -0.23 17.14; H76 10.94 0.46 18.39; H77 12.58 1.67 16.34; H78 11.66 3.16 16.63; H79 12.19 2.78 15.01; H80 9.97 3.09 14.23; H81 8.54 2.23 14.91; C82 10.40 -1.81 14.85; O83 10.71 -2.77 15.40; C84 12.37 -0.09 13.87; O85 13.05 -0.20 14.81; C86 8.12 -0.76 13.70; O87 7.33 -1.60 14.13", "the settled product": "Ni52 8.36 0.03 12.03; Ni54 11.60 0.03 12.02; Ni56 14.40 0.05 12.07; Al57 9.98 -2.00 12.11; Al59 12.94 -2.11 12.24; Al63 7.04 -2.11 12.25; Ru65 9.96 0.10 14.08; C66 9.42 -0.59 16.12; C67 10.60 0.18 16.21; C68 11.85 -0.40 16.78; C69 10.53 1.54 15.74; C70 11.74 2.43 15.73; C71 9.31 2.01 15.22; H72 9.50 -1.65 16.32; H73 8.44 -0.17 16.32; H74 11.83 -1.49 16.71; H75 12.76 -0.04 16.31; H76 11.90 -0.14 17.85; H77 12.66 1.89 15.49; H78 11.87 2.87 16.72; H79 11.62 3.25 15.02; H80 9.30 3.01 14.78; H81 8.35 1.68 15.59; C82 11.53 -0.91 13.67; O83 12.38 -1.74 14.07; C84 14.59 0.13 13.80; O85 14.75 0.18 14.94; C86 8.28 -0.78 13.71; O87 7.47 -1.62 14.11"}, "notes_on_the_results": {"doubts": ["At the path's start Ru65–C84 parted already. No saddle was located for that, and one may lie higher."]}}, {"sort": "scission of one of its C–H bonds", "equation": "Ru(dmbd)(CO)₃ → C₉H₉O₃Ru* + H*, by C–H scission", "reacting_bonds": {"where_the_path's_search_began": "at a C bonded to one C, two H and one Ru, over one Al atom", "bonds_to_break": ["C66–H72"], "pairs_that_the_search_drew_together": ["H72–Al64", "C66–Al64"]}, "outcome": "One saddle was found on the path.", "doubts": ["Some of these results are doubtful; see the notes after them."], "values": [{"quantity": "barrier, from the bound molecule to the highest saddle", "eV": {"r²SCAN+rVV10": 1.06, "optB88-vdW": 1.11, "rev-vdW-DF2": 1.04, "RPBE": 1.21}, "agreement": "The slab's 3 methods with dispersion span 0.07 eV, or 7% of r²SCAN+rVV10's value."}, {"quantity": "energy of the highest saddle, from the reactants apart", "eV": {"r²SCAN+rVV10": -0.62, "optB88-vdW": -0.07, "rev-vdW-DF2": -0.18, "RPBE": 2.06}, "agreement": "The slab's 3 methods with dispersion agree on the sign, and span 0.55 eV, or 89% of r²SCAN+rVV10's value. RPBE, without dispersion, has the opposite sign to r²SCAN+rVV10."}, {"quantity": "reaction energy with all the products on the surface, from the reactants apart", "eV": {"r²SCAN+rVV10": -1.34, "optB88-vdW": -0.78, "rev-vdW-DF2": -0.85, "RPBE": 1.4}, "agreement": "The slab's 3 methods with dispersion agree on the sign, and span 0.56 eV, or 42% of r²SCAN+rVV10's value. RPBE, without dispersion, has the opposite sign to r²SCAN+rVV10."}], "states": [{"state": "the saddle", "is": "a saddle", "energy_eV": -0.62, "lengths_Å": {"C66–H72": 1.66, "H72–Al64": 1.9, "C66–Al64": 2.05}, "imaginary_wavenumber_per_cm": 1133, "bonded_neighbours_Å": {"Al64": "H72 1.90, C66 2.05, Ni33 2.47, Ni35 2.48, Ni50 2.48, Ni49 2.54, Ni56 2.55, Ni51 2.56, Al41 2.81, Al58 2.96, Al62 2.98, Al48 3.04, Ru65 2.87", "C66": "H73 1.09, C67 1.44, Al64 2.05, Ru65 2.26", "H72": "Ni50 1.82, Al64 1.90"}, "bader_charges_e": {"Al64": 1.99, "C66": -0.7, "H72": -0.16, "sum over the atoms from the gas": -1.78}, "work_function_eV": 3.72, "dipole_e_Å": 0.67, "other_bonds_since_the_reactants": "Ni49–Ru65, Ni49–C86, Ni50–H72, Ni51–Ru65, Ni51–C82, Al57–Ru65, Al63–C86, Al63–O87 and 1 more formed, and Ru65–C82 parted"}, {"state": "the path's end", "is": "a minimum", "energy_eV": -1.34, "lengths_Å": {"C66–H72": 2.9, "H72–Al64": 2.47, "C66–Al64": 1.98}, "bonded_neighbours_Å": {"Al64": "C66 1.98, Ni50 2.47, Ni56 2.51, Ni33 2.56, Ni35 2.58, Ni49 2.63, Ni51 2.65, Al58 2.94, Al62 2.96, Al41 2.96, Al48 3.11, Ru65 3.08", "C66": "H73 1.09, C67 1.43, Al64 1.98, Ru65 2.24", "H72": "Ni50 1.67, Ni56 1.72, Al61 1.90"}, "bader_charges_e": {"Al64": 1.96, "C66": -0.79, "H72": -0.49, "sum over the atoms from the gas": -2.31}, "work_function_eV": 3.85, "dipole_e_Å": 0.6, "other_bonds_since_the_reactants": "Ni49–Ru65, Ni49–C86, Ni50–H72, Ni51–Ru65, Ni51–C82, Ni56–H72, Al57–Ru65, Al61–H72 and 3 more formed"}], "notes_on_the_results": {"doubts": ["By the path's start, Ni49–Ru65, Ni51–Ru65, Ni51–C82, Al57–Ru65 and Al64–Ru65 formed, and Ru65–C82 parted too. The energies include that."]}}], "other_sorts_that_were_searched": [{"sort": "scission of its Ru–dmbd bond", "equation": "Ru(dmbd)(CO)₃ → Ru(CO)₃* + dmbd*", "outcome": "The potential ranked it behind those above, so DFT didn't follow it."}], "rates": {"about": "Rates are by transition-state theory, from each named method's energies on r²SCAN+rVV10's structures, with a value for each temperature. The spread is the range of the methods' logarithms. rev-vdW-DF2 and optB88-vdW are close kin, so their agreement shows little. Gases are ideal, with their translation, rigid rotation, symmetry number and spin. Calculated vibrations are r²SCAN+rVV10's harmonic ones, of the whole molecule and of the surface's light atoms that it engages. A small imaginary one counts as real, and any under 50 cm⁻¹ is raised to that. Estimated vibrations come from a rule of ours, which turns a gas's rigid motions into soft vibrations and is fitted to calculated ones, so their prefactors are only typical ones. On 919 calculated states, most of them outside that fit, it misses the free energy's thermal part by 12% on average (about 13-fold in a rate at 280 °C), and by far more with bulky ligands, so it's shifted to match a like calculated state where there is one. Every site is taken to cover 0.2 nm², to match the calculated one, to ignore its neighbours and to trap each molecule that strikes it while it's empty. Desorption follows from that by detailed balance. “At once” marks a constant over kT/h, about 10¹³ s⁻¹, where this theory fails and no spread is given. A reaction's rate is how fast an unreacted site is converted for good, if that were its only reaction. A product can fall back until its by-product leaves, or until a further step uses it up, which is assumed to take a second. Only the time that a site spends unreacted is counted, so a rate can exceed that step's. An H atom that splits off an arriving molecule on a metal is assumed not to return. The rate includes the wait for a molecule, so it can't exceed the collisions, and methods that all reach that limit may still differ on the barrier. Tunnelling, other conformers and a weakly bound molecule's free gliding are left out, so the spread isn't the whole error. These are single steps on an ideal face, and not rates of growth.", "celsius": [150, 250, 350, 450], "gas_pressure_Pa": 10, "log10_collisions_with_a_site_per_second": [4.2, 4.1, 4.1, 4.1], "the_whole_molecule": {"vibrations": "calculated", "entropy_of_adsorption_J_per_mol_K_at_250_C_and_1_bar": -230, "desorption": {"log10_prefactor_per_second_at_250_C": 19.9, "arrhenius_activation_energy_eV_at_250_C": {"r²SCAN+rVV10": 1.62, "rev-vdW-DF2": 1.16, "optB88-vdW": 1.12}, "log10_rate_constant_per_second": {"r²SCAN+rVV10": [0.6, 4.3, 6.8, 8.6], "rev-vdW-DF2": [6.1, 8.8, 10.5, 11.8], "optB88-vdW": [6.6, 9.2, 10.9, 12.1], "spread": [6.0, 4.9, 4.1, 3.5]}}, "log10_share_of_sites_taken_if_it_did_not_react": {"r²SCAN+rVV10": [0.0, -0.4, -2.7, -4.5], "rev-vdW-DF2": [-1.9, -4.6, -6.4, -7.7], "optB88-vdW": [-2.4, -5.0, -6.8, -8.0], "spread": [2.4, 4.6, 4.1, 3.5]}}, "reactions": [{"equation": "Ru(dmbd)(CO)₃ → Ru(dmbd)(CO)₂* + CO*", "note": "By r²SCAN+rVV10 at 450 °C its product mostly falls back, so its rate rests on the assumed further step, and would be higher if that is quicker, as when its parts move apart on the metal or one of them desorbs.", "vibrations": "calculated", "over_its_transition_state_from_the_bound_molecule": {"log10_prefactor_per_second_at_250_C": 12.5, "arrhenius_activation_energy_eV_at_250_C": {"r²SCAN+rVV10": 0.0, "rev-vdW-DF2": 0.01, "optB88-vdW": 0.01}, "log10_rate_constant_per_second": {"r²SCAN+rVV10": [12.5, 12.5, 12.5, 12.5], "rev-vdW-DF2": [12.4, 12.4, 12.4, 12.4], "optB88-vdW": [12.4, 12.4, 12.4, 12.4], "spread": [0.1, 0.1, 0.1, 0.1]}}, "log10_reverse_rate_constant_per_second": {"r²SCAN+rVV10": [1.9, 4.1, 5.6, 6.6], "rev-vdW-DF2": [3.2, 5.1, 6.4, 7.4], "optB88-vdW": [3.5, 5.3, 6.6, 7.5], "spread": [1.6, 1.2, 1.0, 0.9]}}, {"equation": "Ru(dmbd)(CO)₃ → C₉H₉O₃Ru* + H*, by C–H scission", "note": "By r²SCAN+rVV10 at 150 °C its H could return within a second, so its rate holds only if that H is carried off.", "vibrations": "calculated and estimated", "over_its_transition_state_from_the_bound_molecule": {"log10_prefactor_per_second_at_250_C": 12.5, "log10_rate_constant_per_second": {"r²SCAN+rVV10": [0.6, 2.9, 4.4, 5.5], "rev-vdW-DF2": [0.8, 3.0, 4.5, 5.6], "optB88-vdW": [0.0, 2.4, 4.0, 5.2], "spread": [0.8, 0.6, 0.5, 0.4]}}}]}, "notes_on_the_results": {"doubts": ["The bound molecule has a bond far longer than in the gas (Ru–C, by 23%), so it's only loosely called whole."]}, "run_times": ["placing of the adsorbate's starts, by geometry alone: 4 s on 4 vCPUs (Intel Xeon).", "relaxations with a learned potential, and not DFT, 2 runs (87 atoms): 4 to 45 s each on one shared H100.", "anneals by molecular dynamics, and relaxations with a learned potential, and not DFT, 3 runs (87 atoms): 41 to 50 s each on one shared H100.", "search for poses with the learned potential PET-MAD-S 1.6.0 and D3 (87 atoms): 1,006 s on 16 vCPUs (AMD EPYC).", "r²SCAN+rVV10 relaxation, with the learned potential PET-MAD choosing the steps, 9 runs (64 to 87 atoms): 81 to 621 s each on 16 vCPUs (AMD EPYC, Intel Xeon).", "r²SCAN+rVV10 single point, with a search for lower electronic states, 10 runs (64 to 87 atoms): 455 to 1,469 s each on 16 vCPUs (AMD EPYC, Intel Xeon).", "r²SCAN+rVV10 relaxation of a molecule in the DFT code, with the learned potential PET-MAD choosing the steps (23 atoms): 43 s on 16 vCPUs (AMD EPYC).", "r²SCAN+rVV10 single point of a molecule in the DFT code, with a search for lower electronic states (23 atoms): 45 s on 16 vCPUs (AMD EPYC).", "search for the step's paths with the learned potential PET-MAD and D3(BJ), 3 runs (87 atoms): 2,446 to 7,767 s each on 16 vCPUs (AMD EPYC, Intel Xeon).", "r²SCAN+rVV10 search for saddles and their ends in the DFT code, with the learned potential PET-MAD choosing the steps, 2 runs (87 atoms): 1,116 to 2,750 s each on 32 vCPUs (AMD EPYC, Intel Xeon).", "rev-vdW-DF2 single point, with a search for lower electronic states, 3 runs (64 to 87 atoms): 194 to 626 s each on 16 vCPUs (AMD EPYC, Intel Xeon).", "optB88-vdW single point, with a search for lower electronic states, 3 runs (64 to 87 atoms): 240 to 748 s each on 16 vCPUs (Intel Xeon).", "RPBE single point, with a search for lower electronic states, 3 runs (64 to 87 atoms): 176 to 466 s each on 16 vCPUs (AMD EPYC, Intel Xeon).", "rev-vdW-DF2 single point of a molecule in the DFT code, with a search for lower electronic states (23 atoms): 19 s on 16 vCPUs (AMD EPYC).", "optB88-vdW single point of a molecule in the DFT code, with a search for lower electronic states (23 atoms): 19 s on 16 vCPUs (AMD EPYC).", "RPBE single point of a molecule in the DFT code, with a search for lower electronic states (23 atoms): 17 s on 16 vCPUs (AMD EPYC).", "rev-vdW-DF2 single points on 3 structures in the DFT code, with a search for lower electronic states, 2 runs (87 atoms): 2,119 to 2,197 s each on 16 vCPUs (AMD EPYC, Intel Xeon).", "optB88-vdW single points on 3 structures in the DFT code, with a search for lower electronic states, 2 runs (87 atoms): 1,037 to 3,266 s each on 16 vCPUs (AMD EPYC, Intel Xeon).", "RPBE single points on 3 structures in the DFT code, with a search for lower electronic states, 2 runs (87 atoms): 887 to 1,137 s each on 16 vCPUs (Intel Xeon).", "r²SCAN+rVV10 force constants by finite differences in the DFT code, 7 runs (23 to 87 atoms): 676 to 13,406 s each on 16 vCPUs (AMD EPYC, Intel Xeon)."]}